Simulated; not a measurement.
{"formula": "Ba3Se2S", "space_group": "P-3m1", "property": "effective masses", "method": {"name": "r²SCAN+rVV10 without spin–orbit coupling or phonons, as the bare bands' conductivity masses, averaged over each edge's carriers at 300 K", "program": "The DFT code and BoltzTraP2 26.3.1", "known_error": "In our tests against HSE06 with spin–orbit coupling, r²SCAN's mean masses were 8% off for the electrons of 12 semiconductors and 13% off for the holes of nine, which were mostly too light."}, "notes": ["A carrier's mass is the harmonic mean over directions.", "The distance to the next band is the least at one k-point, among the states within 0.1 eV of the edge.", "Spin–orbit coupling splits a degenerate valence top, and can make the holes' density-of-states mass lighter.", "The remaining notes are on the crystal's structure and ground state.", "The gap in r²SCAN+rVV10 is typically 20 to 30% too narrow, by our tests."], "structure": {"cell": {"a": 4.621, "c": 11.323}, "sites": [["Ba", "1a", 0, 0, 0], ["Ba", "2d", "1/3", "2/3", 0.3405], ["Se", "2d", "1/3", "2/3", 0.8298], ["S", "1b", 0, 0, 0.5]], "relaxed_in": "r²SCAN+rVV10", "starting_structure": "a calculated one from the Open Quantum Materials Database"}, "values": {"electron_mass_mₑ": 0.43, "electron_density_of_states_mass_mₑ": 1.0, "effective_density_of_conduction_states_at_300_K_per_cm3": 2.7e+19, "conduction_bottom_at": "M", "distance_to_the_next_conduction_band_eV": 1.4, "hole_mass_mₑ": 0.94, "hole_masses_by_direction_mₑ": {"in the ab plane": 0.96, "along c": 0.92}, "hole_density_of_states_mass_mₑ": 2.0, "effective_density_of_valence_states_at_300_K_per_cm3": 6.9e+19, "valence_top_at": "Γ", "distance_to_the_next_valence_band_eV": 0.0}, "ground_state": {"method": "r²SCAN+rVV10", "program": "dft", "energy_above_hull_meV_per_atom": 4, "magnetic_order": "none"}, "notes_on_the_results": {"notes": ["Two bands meet at the valence top, to within 5 meV."]}, "run_times": {"this_property": ["r²SCAN+rVV10 single point with band energies (6 atoms, 50 k-points, bands at 31 k-points): 10 s on 4 vCPUs (AMD EPYC).", "r²SCAN+rVV10 single point with band energies, 5 runs (6 atoms, 50 k-points): from 9 s (bands at 188 k-points) to 13 s (bands at 320 k-points) on 16 vCPUs (AMD EPYC), summing to 51 s.", "BoltzTraP2, band interpolation and Boltzmann transport (6 atoms, 5 bands, 693 irreducible k-points): 19 s on 4 vCPUs (AMD EPYC).", "Together these used 16 vCPU-minutes."]}}